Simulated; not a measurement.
{"formula": "C9H11ClCuN6", "space_group": "Pmn2_1", "property": "surface energy and band edges", "of": {"face": "(1 0 0)", "terminations": ["H, with H at 0.15 Å and N at 0.31 Å beneath it as cut", "CuC3N2H3Cl, with H at 1.72 Å beneath it as cut"]}, "method": {"name": "r²SCAN+rVV10 on a slab, with HSE06 for the band edges that are marked so", "program": "dft", "known_error": "Magnets with a gap are untested, and on ten faces of other crystals ionisation energies were on average 0.8 eV too low in r²SCAN and 0.4 eV off in HSE06, and up to 1.7 and 1.1 too low."}, "notes": ["The slab was started in the crystal's magnetic order, and no other was tried at the face.", "The band edges are the crystal's own, and leave out the face's states in the gap, which either side may hold.", "Layers, chains or molecules can stay where the learned potential left them, with forces under the limit, so the outer atoms' moves are unsure.", "The moments are sizes, for each element's outermost atoms, however deep those lie. Each is within a sphere whose radius is about 0.4 of its atom's shortest bond, so a change in that bond at the face changes the value by that alone.", "The cut breaks 2.3 Cu–N (2.05 Å) bonds per nm², besides 2.3 H–Cl (2.19 Å) contacts, for the two new faces together.", "The slab's two sides differ, so its energy and stress are their means, and any pair of numbers is in the order of the terminations.", "The slab's atoms weren't shaken in DFT, so any distortion that orders the orbitals at the face may have been missed. In our tests with a U on six faces whose ions have a choice of orbitals, shaking lowered two surface energies, by 12 and 23%.", "The slab is bare and stoichiometric. A learned potential (PET-OMat) chose its cut and starting positions, from which r²SCAN+rVV10 relaxed it, with its middle held. A reconstruction may have been missed.", "The remaining notes are on the crystal's structure and ground state.", "r²SCAN binds monovalent Cu in halides too weakly against divalent Cu and the metal, by 0.3 to 0.5 eV for each Cu atom in our tests against measurement. So it makes the real CuCl, CuBr and CuI unstable, and halides with less Cu too stable.", "Without a U, the gap in r²SCAN+rVV10 of a compound with moments on an open d shell can be several times too narrow.", "r²SCAN+rVV10 can choose the wrong magnetic order, or give one to a crystal that really has none."], "structure": {"cell": {"a": 13.534, "b": 6.072, "c": 7.02}, "sites": [["Cu", "2a", 0, 0.1819, -0.0036], ["C", "2a", 0, 0.5679, 0.2264], ["C", "2a", 0, 0.6836, 0.9349], ["C", "2a", 0, 0.7937, 0.2285], ["C", "4b", 0.1943, 0.6948, 0.5435], ["C", "4b", 0.2079, 0.0225, 0.0961], ["C", "4b", 0.2106, 0.3614, 0.0009], ["N", "2a", 0, 0.5003, 0.0406], ["N", "2a", 0, 0.8652, 0.0432], ["N", "4b", 0.1498, 0.1838, 0.0346], ["N", "4b", 0.1977, 0.9095, 0.6039], ["H", "2a", 0, 0.4502, 0.3419], ["H", "2a", 0, 0.6846, 0.7813], ["H", "2a", 0, 0.9088, 0.3461], ["H", "4b", 0.1269, 0.6012, 0.5368], ["H", "4b", 0.1377, 1.0061, 0.6364], ["H", "4b", 0.1842, 0.8601, 0.138], ["H", "4b", 0.182, 0.5148, 0.9475], ["Cl", "2a", 0, 0.1967, 0.6348]], "relaxed_in": "r²SCAN+rVV10", "starting_structure": "a measured one from the Crystallography Open Database", "slab": {"atoms": 224, "thickness_A": 27.1, "surface_cell": {"a": 7.02, "b": 12.14, "gamma": 90.0}}}, "values": {"mean_surface_energy_J_per_m2": 0.27, "ionisation_energy_eV": [5.19, 6.43], "electron_affinity_eV": [3.27, 4.51], "ionisation_energy_hse06_eV": [5.95, 7.18], "electron_affinity_hse06_eV": [2.09, 3.32], "empty_surface_states_below_conduction_bottom_eV": 0.86, "mean_tensile_surface_stress_averaged_over_directions_N_per_m": 0.4, "outer_atoms_move_out_from_slab_middle_A": [{"H": 0.04}, {"Cu": -0.24, "C": {"least": 0.03, "greatest": 0.15}, "N": 0.07, "H": {"least": -0.01, "greatest": 0.23}, "Cl": 0.05}], "moment_within_spheres_of_topmost_atoms_μB": [{"Cu": 0.65}, {"Cu": 0.63}], "their_moment_within_spheres_in_the_crystal_μB": [{"Cu": 0.65}, {"Cu": 0.65}]}, "ground_state": {"method": "r²SCAN+rVV10", "program": "dft", "energy_above_hull_meV_per_atom": 191, "magnetic_order": "antiferromagnetic"}, "notes_on_the_results": {"notes": ["Another cut of this face gives 0.36 J/m².", "The remaining notes are on the crystal's structure and ground state.", "Its volume ends 5% smaller than in the measured structure from which it began. The calculation leaves out thermal and zero-point expansion."]}, "run_times": {"this_property": ["The learned potential PET-OMat, first guess at the structure, which DFT may not use (112 atoms): 32 s on 4 vCPUs (AMD EPYC).", "The learned potential PET-OMat, screening and relaxations of candidate slabs, 4 runs: from 10 s (at most 96 atoms) to 9.3 min (at most 200 atoms, 1 face) on 16 vCPUs, summing to 17 min.", "r²SCAN+rVV10 single point, 15 runs (spin-polarised): from 21 s (112 atoms, 2 k-points, cell with vacuum) to 9.2 min (224 atoms, 32 k-points, cell with vacuum) on 16 vCPUs, summing to 35 min.", "r²SCAN+rVV10 relaxation in a fixed cell, 10 runs (spin-polarised, cell with vacuum): from 96 s (112 atoms, 6 k-points, 9 steps) to 15 min (224 atoms, 18 k-points, 14 steps) on 16 vCPUs (AMD EPYC), summing to 51 min.", "r²SCAN+rVV10 single point with band energies, 5 runs (spin-polarised): from 28 s (112 atoms, 12 k-points, bands at 1 k-point) to 11 min (224 atoms, 32 k-points, bands at 14 k-points, cell with vacuum) on 16 vCPUs (AMD EPYC), summing to 29 min.", "HSE06 single point with band energies (112 atoms, 4 k-points, bands at 3 k-points, spin-polarised): 81 s on 32 vCPUs (AMD EPYC).", "HSE06 single point, 3 runs (112 atoms, spin-polarised, cell with vacuum): from 1.7 min (2 k-points) to 8.7 min (6 k-points) on 16 vCPUs (AMD EPYC), summing to 12 min.", "Together these used 39 vCPU-hours.", "These runs were for 4 cuts of its faces together."]}}